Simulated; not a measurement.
{"formula": "CsYMnBr6", "space_group": "P312", "property": "refractive index and optical absorption", "method": {"name": "r²SCAN+U+rVV10 by independent particles, moved to HSE06's gap, without excitons, local fields, phonons or spin–orbit coupling", "program": "dft", "known_error": "We have no test on magnets, and in our tests on 54 other crystals with direct gaps over 1.2 eV, it missed the refractive index measured below the gap by 3% on average."}, "notes": ["In a magnet one shift for all transitions is crude, and those within an ion's own shell, which colour many such crystals, are missing.", "The onsets share the error of HSE06's gap. We have no test on such salts of divalent manganese, and in our tests on ten ionic halides without moments, to which it gave 4 to 6 eV, HSE06 was 1.1 to 2.6 eV narrower than the measured band gap.", "Coordinates of k are in the reciprocal axes of the conventional cell.", "The remaining notes are on the crystal's structure and ground state.", "In our tests on five chlorides and bromides, the gap in r²SCAN with a U was up to 1.5 eV too narrow.", "r²SCAN+U+rVV10 can choose the wrong magnetic order, or give one to a crystal that really has none."], "caution": "The crystal's structure or ground state is in some doubt; see the notes after the results.", "values": {"refractive_index_at_long_wavelengths": 1.74, "electronic_permittivity": 3.01, "refractive_index_at_589_nm": 1.77, "refractive_index_at_589_nm_by_polarisation": {"across c": 1.78, "along c": 1.76}, "birefringence_at_long_wavelengths": 0.011, "birefringence_at_589_nm": 0.013, "abbe_number": 30, "onset_of_direct_absorption_at_1_per_μm_eV": 4.95, "onset_above_band_gap_eV": 0.14, "onset_of_direct_absorption_at_10_per_μm_eV": 5.65, "direct_absorption_at_589_nm_per_μm": 0, "efficiency_of_an_ideal_solar_cell_0.5_μm_thick_by_direct_absorption_percent": 0.0}, "structure": {"cell": {"a": 7.061, "c": 8.051}, "sites": [["Cs", "1a", 0, 0, 0], ["Y", "1d", "1/3", "2/3", 0.5], ["Mn", "1f", "2/3", "1/3", 0.5], ["Br", "6l", 0.3731, 0.0101, 0.3029]], "relaxed_in": "r²SCAN+U+rVV10 (U = 1.7 eV on Mn)", "starting_structure": "a calculated one from the Alexandria database"}, "ground_state": {"method": "r²SCAN+U+rVV10", "program": "dft", "energy_above_hull_meV_per_atom": 43, "magnetic_order": "ferromagnetic", "kind_of_order_is_decided_in_this_method": false}, "notes_on_the_results": {"notes": ["Every transition is moved up by 0.75 eV, which makes the least direct gap 4.83 eV, as in HSE06. That is also its band gap, to within 0.02 eV.", "The transition across r²SCAN+U+rVV10's least direct gap, at a point near k = (0, 0, 0.03), is weak: its Kane energy 2|p|²/m is 0.36 eV, as a mean over polarisations (0.54 across c and 0.00 along c). That is summed over the 2 transitions within about 0.03 eV of the lowest. The first transition at that point whose mean Kane energy is 1 eV or more lies 0.66 eV higher.", "Some polarisation reaches 1 per μm at 4.92 eV, and at 5.36 eV all of them do, a spread of 0.44 eV. By axis, it is first reached at 4.92 eV across c and 5.31 eV along c. In between, the strongest absorption falls back to 0.37 per μm, at 5.29 eV.", "Up to 12 eV, the mean ε₂, smoothed by 0.1 eV, has peaks of 3.7 at 6.2 eV and 4.3 at 8.4 eV.", "The remaining notes are on the crystal's structure and ground state.", "The magnetic order is undecided, since the lowest states are too close to rank with confidence. The spins lie 7.1 Å or more apart and hardly couple, so they would be paramagnetic at all but the lowest temperatures.", "The gap depends on the order: in r²SCAN+U+rVV10 and on the same k-points, another state, with opposed spins and no net moment, has a gap that is 0.13 eV wider."]}, "run_times": {"this_property": ["HSE06 single point with band energies (9 atoms, 3×3×3 k-mesh, bands at 8 k-points, spin-polarised): 80 s on 16 vCPUs (Intel Xeon).", "r²SCAN+U+rVV10 single point with independent-particle optics (9 atoms, 192 k-points, 110 bands, k·p interpolation between the k-points, spin-polarised): 77 s on 16 vCPUs (Intel Xeon).", "r²SCAN+U+rVV10 single point with independent-particle optics (9 atoms, 192 k-points, 1 k-point for the optics, 38 empty bands, spin-polarised): 74 s on 16 vCPUs (Intel Xeon).", "Together these used 62 vCPU-minutes."]}}